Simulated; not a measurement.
{"formula": "PbZrO3", "space_group": "P4mm", "property": "large polarons", "method": {"name": "r²SCAN, by Fröhlich's model and Feynman's solution of it, from the band masses, the Born charges and the vibrations at Γ", "program": "dft", "known_error": "In our tests on six simple semiconductors and halides, the electrons' coupling lay within 20% of the value that follows from measurements in five (listed by Devreese, arXiv:cond-mat/0004497) and was half of it in CuCl (whose measured phonon we took from memory), and holes, edges of d or f bands and compounds of Pb, Bi or Po weren't tested."}, "notes": ["The values leave out spin–orbit coupling.", "The remaining notes are on the crystal's structure and ground state.", "The gap in r²SCAN is typically 20 to 30% too narrow, by our tests.", "With spin–orbit coupling a gap in r²SCAN is usually too narrow, so it needn't be nearer the real one than the gap without."], "caution": "Some of these results are doubtful; see the notes after them.", "structure": {"cell": {"a": 4.134, "c": 4.281}, "sites": [["Pb", "1a", 0, 0, 0], ["Zr", "1b", 0.5, 0.5, 0.4279], ["O", "1b", 0.5, 0.5, 0.8878], ["O", "2c", 0.5, 0, 0.3483]], "relaxed_in": "r²SCAN", "starting_structure": "a calculated one from the Open Quantum Materials Database"}, "values": {"electron_frohlich_coupling": null, "electron_polaron_binding_meV": null, "electron_polaron_mass_m_e": null, "hole_frohlich_coupling": null, "hole_polaron_binding_meV": null, "hole_polaron_mass_m_e": null, "mean_longitudinal_polar_phonon_meV": null}, "ground_state": {"method": "r²SCAN", "program": "dft", "energy_above_hull_meV_per_atom": 48, "magnetic_order": "none"}, "notes_on_the_results": {"notes": ["A vibration at Γ is imaginary, at 63i cm⁻¹, so the crystal would distort. That vibration's kinetic energy is 51% O, 34% Pb and 14% Zr. The model can't be solved with that vibration. ε∞, which doesn't depend on the vibrations, is 5.55.", "The remaining notes are on the crystal's structure and ground state.", "Another structure of this formula, a measured one (COD 2003071) in space group Pbam, lies 14 meV per atom below the crystal."]}, "run_times": {"this_property": ["r²SCAN DFPT Γ-point phonons, permittivity and Born charges with their ground state (5 atoms, 128 k-points, further k-points of its own for the field's response): 22 s on 4 vCPUs (AMD EPYC).", "r²SCAN single point with band energies, 2 runs (5 atoms, 128 k-points): 8 s (bands at 49 k-points) and 8 s (bands at 56 k-points) on 4 vCPUs (AMD EPYC).", "Together these used 2.5 vCPU-minutes."]}}